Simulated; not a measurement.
{"formula": "Y3AuO", "space_group": "Cmcm", "property": "Mössbauer parameters", "of": {"nucleus": "197Au"}, "method": {"name": "r²SCAN", "program": "dft", "known_error": "Those of linear gold(I) were 11 to 38% too small, and those of square-planar gold(III) up to 1.9 mm/s off, most of all where the measured one is near zero."}, "notes": ["Spin–orbit coupling is left out, which can move the gradients at and beside Au. In our tests it moved some heavy elements' by next to nothing, and Bi's in Bi₂Se₃ by over half.", "The line was fitted to shifts from −1.47 to +2.45 mm/s, so one outside that range may be further off."], "values": {"sites": {"Au": {"isomer_shift_mm_per_s": null, "quadrupole_splitting_mm_per_s": 3.53, "Vzz_1e21_V_per_m2": 32.5, "asymmetry": 0.39, "Vzz_axis": "along a"}}}, "structure": {"cell": {"a": 3.653, "b": 12.277, "c": 9.477}, "sites": [["Y", "4c", 0, 0.059, 0.25], ["Y", "8f", 0, 0.3724, 0.0592], ["Au", "4c", 0, 0.7516, 0.25], ["O", "4a", 0, 0, 0]], "relaxed_in": "r²SCAN", "starting_structure": "a calculated one from the Alexandria database"}, "ground_state": {"method": "r²SCAN", "program": "dft", "energy_above_hull_meV_per_atom": 58, "magnetic_order": "none"}, "notes_on_the_results": {"notes": ["The parameters are for atoms at rest. Velocities are for the γ ray of 77.3 keV. The splitting has the sign of eQVzz, for the ground level's tabulated quadrupole moment Q of +547 mb (Stone, IAEA, INDC(NDS)-0833, 2021).", "At Au the isomer shift comes out as +6.84 mm/s.", "By Löwdin's projections in the DFT code, Au's d orbitals hold 9.52 electrons, and dxy + dx²−y² − (dxz + dyz)/2 − dz² is −0.03, with z along the axis of Vzz. These counts move charge from anions to cations, so they compare only between sites with like neighbours, and to about 0.03 electron. A positive imbalance makes Vzz more positive, but uneven p orbitals, which aren't counted, often outweigh it.", "The isomer shift is against a source in Pt, from the density at the nucleus by a straight line that is fitted to the measured shifts of 12 sites. It misses those by nearly a fifth of their range, so the shift isn't given as a value."]}, "run_times": {"this_property": ["r²SCAN single point with electric field gradients (10 atoms, 1,920 k-points): 2.9 min on 4 vCPUs (Intel Xeon).", "r²SCAN single point with electric field gradients on a coarser k-mesh as a check (10 atoms, 864 k-points): 70 s on 4 vCPUs (Intel Xeon).", "r²SCAN single point (10 atoms, 432 k-points, spin-polarised): 57 s on 16 vCPUs (AMD EPYC).", "Together these used 31 vCPU-minutes."]}}